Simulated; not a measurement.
{"formula": "Os2AsP3", "space_group": "Pm", "property": "spin–orbit splittings at the band edges", "method": {"name": "r²SCAN with spin–orbit coupling", "program": "dft", "known_error": "In our tests on 11 semiconductors with no atom heavier than tellurium, r²SCAN's split-off energies were typically 5% under the measured ones (in Carrier and Wei, arXiv:cond-mat/0403409), while its gaps are usually too narrow, and its spin splittings have had only one test against measurement (Sakano et al., arXiv:1205.3005)."}, "notes": ["The bands, and so the gap, were made self-consistent with spin–orbit coupling, with no atom moved.", "Coordinates of k are in the reciprocal axes of the conventional cell.", "The remaining notes are on the crystal's structure and ground state.", "With spin–orbit coupling a gap in r²SCAN is usually too narrow, so it needn't be nearer the real one than the gap without."], "values": {"r²SCAN_gap_without_the_coupling_eV": 0.82, "r²SCAN_gap_with_the_coupling_eV": 0.71, "valence_top_at": "near k = (0, 0.17, 0.5)", "conduction_bottom_at": "near k = (0, 0.17, 0)", "valence_spin_splitting_meV": 190, "conduction_spin_splitting_meV": 33}, "structure": {"cell": {"a": 5.183, "b": 2.967, "c": 5.987, "beta": 90.88}, "sites": [["Os", "1a", 0, 0, 0], ["Os", "1b", 0.484, 0.5, 0.5133], ["As", "1a", 0.8343, 0, 0.3805], ["P", "1a", 0.1685, 0, 0.6429], ["P", "1b", 0.3313, 0.5, 0.1354], ["P", "1b", 0.6594, 0.5, 0.8814]], "relaxed_in": "r²SCAN", "starting_structure": "a calculated one from the Open Quantum Materials Database"}, "ground_state": {"method": "r²SCAN", "program": "dft", "energy_above_hull_meV_per_atom": 13, "magnetic_order": "none"}, "notes_on_the_results": {"notes": ["Without the coupling, neither edge is a threefold level that lies clear of the other bands, so no split-off energy is given.", "Spins at the valence edge: the band's two branches lie 189 meV apart, with their spins roughly along [1 0 −3]. The edge is a valley away from the k-points at which time reversal makes them meet, so it has no linear coefficient. Of such points the band comes nearest to the edge at Γ, 149 meV lower, near which its branches part by 2αk, with α of 0.16 eV Å across [3 0 −2] and next to nothing along it.", "Spins at the conduction edge: the band's two branches lie 33 meV apart, with their spins roughly along [1 0 −3]. The edge is a valley away from the k-points at which time reversal makes them meet, so it has no linear coefficient. Of such points the band comes nearest to the edge at Γ, 337 meV higher, near which its branches part by 2αk, with α of 0.11 eV Å across [3 0 −2] and next to nothing along it.", "The remaining notes are on the crystal's structure and ground state.", "At its size, the gap in r²SCAN is typically 20 to 40% too narrow, by our tests, and can be under half the real one."]}, "run_times": {"this_property": ["r²SCAN+SOC single point with band energies (6 atoms, 168 k-points, with a search for the band edges over many further k-points): 19 s on 16 vCPUs (Intel Xeon)."]}}